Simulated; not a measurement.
{"formula": "Ac2O2(SO4)", "space_group": "C2/c", "property": "spin–orbit splittings at the band edges", "method": {"name": "r²SCAN with spin–orbit coupling", "program": "dft", "known_error": "In our tests on 11 semiconductors with no atom heavier than tellurium, r²SCAN's split-off energies were typically 5% under the measured ones (in Carrier and Wei, arXiv:cond-mat/0403409), while its gaps are usually too narrow, and its spin splittings have had only one test against measurement (Sakano et al., arXiv:1205.3005)."}, "notes": ["The bands, and so the gap, were made self-consistent with spin–orbit coupling, with no atom moved.", "The crystal has an inversion, which with time reversal keeps every level twofold, so no band's spins are split.", "Coordinates of k are in the reciprocal axes of the conventional cell.", "The remaining notes are on the crystal's structure and ground state.", "The gap in r²SCAN is typically 20 to 30% too narrow, by our tests."], "structure": {"cell": {"a": 14.993, "b": 4.381, "c": 8.618, "beta": 106.73}, "sites": [["Ac", "8f", 0.1651, 0.0054, 0.0827], ["S", "4e", 0, 0.4416, 0.25], ["O", "8f", 0.0011, 0.243, 0.3906], ["O", "8f", 0.0853, 0.3699, 0.7908], ["O", "8f", 0.248, 0.4899, 0.6239]], "relaxed_in": "r²SCAN", "starting_structure": "a guess, made by putting other elements into another crystal's structure, and relaxing or resizing it with learned potentials"}, "values": {"r²SCAN_gap_without_the_coupling_eV": 5.32, "r²SCAN_gap_with_the_coupling_eV": 5.29, "valence_top_at": "near k = (0.49, 0.32, −0.33)", "conduction_bottom_at": "Γ", "valence_spin_splitting_meV": 0, "valence_spin_splitting_coefficient_α_eV_Å": 0, "conduction_spin_splitting_meV": 0, "conduction_spin_splitting_coefficient_α_eV_Å": 0}, "ground_state": {"method": "r²SCAN", "program": "dft", "energy_above_hull_meV_per_atom": 0, "magnetic_order": "none"}, "notes_on_the_results": {"notes": ["Without the coupling, neither edge is a threefold level that lies clear of the other bands, so no split-off energy is given."]}, "run_times": {"this_property": ["r²SCAN+SOC single point with band energies (18 atoms, 36 k-points, with a search for the band edges over many further k-points): 8.7 min on 16 vCPUs (Intel Xeon)."]}}